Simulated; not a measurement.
{"formula": "Mg4Sn5", "space_group": "I4/mmm", "property": "electric field gradients and quadrupole couplings", "method": {"name": "r²SCAN", "program": "dft", "known_error": "In our tests on 74 crystals, 83 quadrupole couplings of various elements lay typically 10% from the measured ones, and within 25% four times in five, though small ones can be far off."}, "notes": ["The gradients are for atoms at rest. Vzz is the tensor's principal value of largest size. A coupling is the size of eQVzz/h, for the isotope's tabulated quadrupole moment Q (Stone, IAEA, INDC(NDS)-0833, 2021). A site's number counts its element's sites in the structure's order.", "Spin–orbit coupling is left out, which can move the gradients at and beside Sn. In our tests it moved some heavy elements' by next to nothing, and Bi's in Bi₂Se₃ by over half.", "The remaining notes are on the crystal's structure and ground state.", "r²SCAN puts grey tin, the reference for Sn, about 0.1 eV per atom too far below white tin, the metal (against the real difference in Mehl et al., arXiv:2010.07168). So a metal's formation energy can be about 0.1 eV too high for each Sn atom, as our fit to measured intermetallics also finds, with a wide scatter. That changes its energy above the hull only where elemental Sn is a competing phase."], "caution": "Some of these results are doubtful; see the notes after them.", "structure": {"cell": {"a": 9.858, "c": 4.535}, "sites": [["Mg", "8i", 0.3318, 0, 0], ["Sn", "2a", 0, 0, 0], ["Sn", "8h", 0.3284, 0.3284, 0]], "relaxed_in": "r²SCAN", "starting_structure": "a calculated one from the Alexandria database"}, "values": {"sites": {"Mg": {"Vzz_1e21_V_per_m2": 0.14, "asymmetry": 0.17, "Vzz_axis": "along c", "isotope": "25Mg", "quadrupole_coupling_size_MHz": 0.668, "highest_NQR_line_MHz": 0.199}, "Sn1": {"Vzz_1e21_V_per_m2": 7.24, "asymmetry": 0.0}, "Sn2": {"Vzz_1e21_V_per_m2": 5.85, "asymmetry": 0.43}}}, "ground_state": {"method": "r²SCAN", "program": "dft", "energy_above_hull_meV_per_atom": 206, "magnetic_order": "none"}, "notes_on_the_results": {"notes": ["At Mg, a coarser mesh of k-points changes the gradient by 10%.", "At Sn1 and Sn2, a coarser mesh of k-points may change the gradient by up to a quarter, or by 0.04 × 10²¹ V/m² where it is small."]}, "run_times": {"this_property": ["r²SCAN single point with electric field gradients, 2 runs (9 atoms): 17 s (1,029 k-points) and 18 s (2,187 k-points) on 16 vCPUs (Intel Xeon)."]}}